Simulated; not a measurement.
{"formula": "YB2", "space_group": "P6/mmm", "property": "Bader charges", "method": {"name": "r²SCAN, with Bader's analysis of the density", "program": "our DFT code", "known_error": "In our tests on over 100 crystals, our DFT code's and VASP's mean charges of an element differed by 0.01 e in the median, and by about 0.3 e at most, in perchlorates, where our DFT code's match a calculation with all the electrons."}, "notes": ["A Bader charge is not an oxidation state: in a salt it's usually smaller, and in an alloy it also counts how the atoms share the space.", "Our own script averages the atoms' charges, and gives any maximum of the density on a bond between two like atoms of a non-metal or metalloid to those atoms.", "Electrons between the atoms, as in an electride, count as an atom's unless the density has a maximum there."], "values": {"mean_charges_e": {"Y": 1.64, "B": -0.82}, "mean_basin_volumes_Å3": {"Y": 13.4, "B": 11.5}}, "structure": {"cell": {"a": 3.299, "c": 3.866}, "sites": [["Y", "1a", 0, 0, 0], ["B", "2d", "1/3", "2/3", 0.5]], "relaxed_in": "r²SCAN", "starting_structure": "a measured one from the Crystallography Open Database"}, "ground_state": {"method": "r²SCAN", "program": "our DFT code", "energy_above_hull_meV_per_atom": 0, "magnetic_order": "none"}, "run_times": {"this_property": ["Our DFT code, r²SCAN single point with Bader charges (3 atoms, 6,800 k-points): 9 s on 4 vCPUs (AMD EPYC)."]}}